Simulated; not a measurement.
{"formula": "BaRu6O12", "space_group": "P4/n", "property": "magnetic moments under pressure", "method": {"name": "r²SCAN, from cells of slightly less and more volume with the shape and atoms relaxed, at 0 K", "program": "dft", "known_error": "In our tests of r²SCAN on three strongly magnetic metals, the net moment's fall with pressure was within 12% of the measured one in two of them, but three times too small in YFe₂, and in 29 crystals whose d ln m/d ln V was 1 or more, another meta-GGA found no magnetic order in half, and typically differed by a factor of two in the rest."}, "notes": ["The remaining notes are on the crystal's structure and ground state.", "Without a U, r²SCAN can turn an insulating oxide or halide with moments into a metal.", "r²SCAN can give a metal moments that are too large, or that the real one lacks, and can choose the wrong order."], "caution": "The crystal's structure or ground state is in some doubt; see the notes after the results.", "values": {"log_moment_slope_with_log_volume": 1.01, "hydrostatic_bulk_modulus_GPa": 148}, "structure": {"origin_choice": 2, "cell": {"a": 9.883, "c": 9.452}, "sites": [["Ba", "2c", 0.25, 0.25, 0.1254], ["Ba", "2c", 0.25, 0.25, 0.7055], ["Ru", "8g", 0.0816, 0.6008, 0.9171], ["Ru", "8g", 0.08, 0.6053, 0.5829], ["Ru", "8g", 0.0817, 0.6037, 0.2502], ["O", "8g", 0.0515, 0.4006, 0.2487], ["O", "8g", 0.0517, 0.4008, 0.5843], ["O", "8g", 0.0543, 0.3965, 0.9168], ["O", "8g", 0.0892, 0.7947, 0.9163], ["O", "8g", 0.0906, 0.7969, 0.2503], ["O", "8g", 0.0927, 0.7975, 0.5832]], "relaxed_in": "r²SCAN", "starting_structure": "a calculated one from the Materials Project"}, "ground_state": {"method": "r²SCAN", "program": "dft", "energy_above_hull_meV_per_atom": 13, "magnetic_order": "antiferromagnetic"}, "notes_on_the_results": {"notes": ["With 2% less and more volume (steps of 0.02 in ln V), and the shape and atoms relaxed, in the same magnetic order, the pressure changes by +3.06 and −2.88 GPa, which is a bulk modulus of 148 GPa. Each 1% of volume changes a by 0.42% and c by 0.16%.", "The integral of the spin density's size, which is 0.38 μB per atom, changes by −2.14% when squeezed and by +1.88% when stretched, so d ln m/d ln V is 1.01.", "The remaining notes are on the crystal's structure and ground state.", "The ground state leaves out spin–orbit coupling, which is strong on Ru, and can change or remove the moments, and with them the order and any gap."]}, "run_times": {"this_property": ["r²SCAN relaxation in a fixed cell, 5 runs (76 atoms, 96 k-points, spin-polarised): from 7.7 min (3 steps) to 19 min (7 steps) on 16 vCPUs (AMD EPYC), summing to 62 min."]}}